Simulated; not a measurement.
{"molecule": "SF5", "what": "The cross section and rate for the ionisation of sulfur pentafluoride by electrons, with its polarisability, in the gas", "formula": "F5S", "about": "Each species is calculated as one molecule in vacuum, in its lowest form found. Molecules are chosen to fill series, and some have never been made.", "series": ["The ions of MF5, in the gas", "The ions of SF4X, in the gas", "The ions of SFₙ, in the gas"], "method": {"structure": "The lowest form found of the neutral, a doublet, from starts that the learned potential OrbMol-v2 proposed. It was relaxed in ωB97X-D3(BJ), in PySCF.", "cross_section": "The binary-encounter-Bethe (BEB) model of Kim and Rudd (Phys. Rev. A 50, 3954), a formula with no fitted constant, on the binding and kinetic energies of Hartree–Fock orbitals from PySCF 2.15.1. Those are in def2-TZVP. The level with the largest share (96%) of the orbital that ωB97X-D3(BJ)'s ion lacks is moved to ωB97M-V's vertical ionisation energy, as is any that lies above that, and the others keep Hartree–Fock's energies, which are often too deep. The rates depend strongly on those levels, so they're rougher than the peak. It's the total over all the ions that a collision gives, but leaves out excitation followed by autoionisation. Orbitals of like energies are listed together. Atoms beyond Ne have that basis uncontracted, and SBKJC core potentials, after Huo and Kim (Chem. Phys. Lett. 319, 576). Ionisation from those cores is left out.", "on_G₀W₀'s_levels": "The same sum, on ωB97X-D3(BJ)'s orbitals in that basis, with their binding energies from PySCF's G₀W₀ (density-fitted, by analytic continuation), and with no level moved. Each estimates a band of the photoelectron spectrum, without spin–orbit coupling, though beyond about 20 eV a real band often breaks up into satellites. Levels that DFT puts deeper than 40 eV only keep DFT's energies, and are marked so. A level's make-up is Löwdin's, in the free atoms' orbitals. Each spin has levels of its own, which only roughly stand for the ion's multiplets.", "dipole_and_polarisability": "ωB97M-V without its VV10 term, in PySCF, with all electrons in x2c-TZVPPall and diffuse functions. The polarisability is the electronic part alone, from the dipole in small static fields."}, "checks_against_measurements": ["On 13 measured peak cross sections of main-group molecules (etchants, CO2 and halides of Si, Ga, Ge and Sn), BEB on Hartree–Fock's levels is off by a mean of 1.54 Å² (20.6%), and it misses the limits that were set beforehand (20% in values, 50% in their differences, and 85% of those with the right sign). Its mean signed error is -9.8%, and its largest is 3.71 Å². Its differences between related molecules are 38% off, and 10 of the 11 that are clearly not zero have the right sign. On those 13, BEB on G₀W₀'s levels is off by 22.7%, and misses the limits too. On 7 more (alcohols, oxides of nitrogen and C2H2), which are too few to judge, the two are off by 12.5% and 20.6%, or 16.1% and 19.5% with a rough value for SiMe4.", "The rates, and the cross sections away from the peak, aren't checked.", "On 240 measured photoelectron bands up to 20 eV, of 50 small closed-shell molecules with no metal (matched in order), G₀W₀ is off by a mean of 0.24 eV (1.6%) and at most 1.0 eV, which passes the limit of 3% that was set beforehand. On 58 measured first bands of closed shells, many with heavy atoms, G₀W₀ is off by a mean of 0.15 eV (1.3%) and at most 0.5 eV, which passes the limit of 3% that was set beforehand. Radicals' aren't checked.", "On 16 measured polarisabilities (of hydrides, halides, three metallocenes and OsO4), ωB97M-V is off by a mean of 0.31 Å³ (3.6%), which passes the limit of 6% that was set beforehand, as do its trends. It had no case like this one, so this counts as unchecked."], "vertical_ionisation_energy_eV": {"ωB97M-V": 11.49, "PBE0-D3(BJ)": 11.65, "r²SCAN-D4": 11.47, "B2GP-PLYP-D3(BJ)": 11.63, "CCSD(T)": 11.53}, "Hartree–Fock_orbitals_[binding_eV,kinetic_eV,electrons]": [[13.7, 69.7, 1, "moved to the ionisation energy"], [18.0, 96.6, 2], [18.1, 85.5, 1], [18.8, 91.3, 6], [19.3, 88.6, 5], [19.6, 86.5, 1], [20.2, 87.9, 1], [20.9, 79.3, 2], [21.6, 78.2, 4], [22.9, 69.5, 1], [23.8, 69.9, 2], [24.3, 69.3, 3], [28.7, 66.3, 1], [29.9, 62.3, 1], [44.3, 109.7, 2], [45.5, 101.4, 6], [48.6, 81.4, 2], [717.6, 1013.4, 10]], "BEB_cross_section_Å²": {"12 eV": 0.0141, "15 eV": 0.102, "20 eV": 0.361, "30 eV": 2.22, "50 eV": 4.8, "70 eV": 6.07, "100 eV": 6.8, "200 eV": 6.54, "500 eV": 4.47, "1000 eV": 2.88}, "its_peak": {"eV": 127, "Å²": 6.93}, "BEB_rate_coefficient_for_Maxwellian_electrons_m³_per_s": {"kT = 2 eV": {"value": 1.6e-17, "with_the_methods'_highest_and_lowest_ionisation_energies": [1.4e-17, 1.6e-17]}, "kT = 3 eV": {"value": 2e-16, "with_the_methods'_highest_and_lowest_ionisation_energies": [1.9e-16, 2e-16]}, "kT = 5 eV": {"value": 2.3e-15, "with_the_methods'_highest_and_lowest_ionisation_energies": [2.3e-15, 2.3e-15]}, "kT = 10 eV": {"value": 2.2e-14, "with_the_methods'_highest_and_lowest_ionisation_energies": [2.2e-14, 2.2e-14]}}, "on_G₀W₀'s_levels": {"G₀W₀_levels_[binding_eV,kinetic_eV,electrons,make-up]": [[11.7, 75.0, 1, "50% F 2p, 24% S 3p"], [15.4, 98.7, 2, "100% F 2p"], [16.3, 93.0, 7, "100% F 2p"], [16.6, 90.7, 3, "100% F 2p"], [17.4, 86.7, 3, "96% F 2p"], [18.0, 89.9, 1, "96% F 2p"], [18.7, 78.3, 5, "98% F 2p"], [18.9, 74.6, 1, "98% F 2p"], [21.0, 69.9, 1, "71% F 2p"], [21.6, 70.7, 5, "70% F 2p"], [26.1, 69.3, 2, "43% F 2p, 29% F 2s"], [37.9, 111.3, 2, "99% F 2s"], [39.1, 101.1, 6, "83% F 2s"], [41.0, 76.0, 2, "66% F 2s, 24% S 3s", "DFT's"], [675.5, 1012.8, 10, "100% F 1s", "DFT's"]], "BEB_cross_section_Å²": {"12 eV": 0.00654, "15 eV": 0.0861, "20 eV": 0.848, "30 eV": 3.31, "50 eV": 6.27, "70 eV": 7.63, "100 eV": 8.33, "200 eV": 7.8, "500 eV": 5.23, "1000 eV": 3.35}, "its_peak": {"eV": 118, "Å²": 8.4}, "BEB_rate_coefficient_for_Maxwellian_electrons_m³_per_s": {"kT = 2 eV": 2.1e-17, "kT = 3 eV": 3.1e-16, "kT = 5 eV": 3.7e-15, "kT = 10 eV": 3.1e-14}, "agreement": "Its first level, at 11.73 eV, is 2% above ωB97M-V's vertical ionisation energy. Its peak is 21% above that on Hartree–Fock's levels, and its rate at kT = 3 eV is 59% above theirs."}, "in_ωB97M-V": {"dipole_moment_D": 0.31, "mean_polarisability_Å³": 4.64}, "atoms_in_ωB97X-D3(BJ)_Å": "S 0.000 0.000 0.000; F -1.092 -1.130 -0.341; F 1.029 -0.687 -1.027; F 1.059 1.180 0.269; F -1.063 0.737 0.956; F 0.555 -0.830 1.183", "run_times": ["ωB97X-D3(BJ) relaxations of a neutral species, with its vibrations, and its single points in four functionals and with spin–orbit coupling, and its ions at that structure, its Hartree–Fock orbitals and its dipole in small fields, in PySCF (6 atoms): 495 s on 4 vCPUs (AMD EPYC).", "ωB97X-D3(BJ) single points of a neutral and its cation, with the neutral's Hartree–Fock orbitals and G0W0 levels, in PySCF (6 atoms): 59 s on 4 vCPUs (AMD EPYC)."]}